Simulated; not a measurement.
{"formula": "Ba2InAlSe5", "space_group": "Cmc2_1", "property": "band gap under pressure", "method": {"name": "r²SCAN+rVV10, from cells of slightly less and more volume with the shape and atoms relaxed, at 0 K", "program": "dft", "known_error": "In our tests of r²SCAN on nine mostly stiff crystals without moments, the gap's dE/d ln V was on average 1.0 eV from the measured one and its dE/dP 7 meV per GPa, though a soft crystal's error per GPa can be many times that."}, "notes": ["The remaining notes are on the crystal's structure and ground state.", "The gap in r²SCAN+rVV10 is typically 20 to 30% too narrow, by our tests."], "caution": "Some of these results are doubtful; see the notes after them.", "structure": {"cell": {"a": 4.104, "b": 19.364, "c": 12.904}, "sites": [["Ba", "4a", 0, 0.1153, 0], ["Ba", "4a", 0, 0.1228, 0.3786], ["In", "4a", 0, 0.2214, 0.659], ["Al", "4a", 0, 0.436, 0.2401], ["Se", "4a", 0, 0.0472, 0.638], ["Se", "4a", 0, 0.2855, 0.0193], ["Se", "4a", 0, 0.3163, 0.2999], ["Se", "4a", 0, 0.3543, 0.6879], ["Se", "4a", 0, 0.4957, 0.3986]], "relaxed_in": "r²SCAN+rVV10", "starting_structure": "a calculated one from the Alexandria database"}, "values": {"gap_slope_with_pressure_meV_per_GPa": 9.4, "gap_slope_with_log_volume_eV": -0.38, "least_direct_gap_slope_with_log_volume_eV": -0.38, "hydrostatic_bulk_modulus_GPa": 40.0}, "ground_state": {"method": "r²SCAN+rVV10", "program": "dft", "energy_above_hull_meV_per_atom": 35, "band_gap_eV": 1.59, "magnetic_order": "none"}, "notes_on_the_results": {"notes": ["With 2% less and more volume (steps of 0.02 in ln V), and the shape and atoms relaxed, the pressure changes by +0.83 and −0.77 GPa, which is a bulk modulus of 40.0 GPa. Each 1% of volume changes a by 0.09%, b by 0.73% and c by 0.18%.", "The r²SCAN+rVV10 gap changes by +7 meV when squeezed and by −8 meV when stretched, so dE/d ln V is −0.38 eV and dE/dP is 9.4 meV per GPa.", "The gap stays direct, so the least direct gap has nearly the same slope.", "A slope of under 1 eV in the volume is within the method's error, so even its sign is unsure."]}, "run_times": {"this_property": ["r²SCAN+rVV10 relaxation in a fixed cell, 8 runs (18 atoms, 80 k-points): from 16 s (3 steps) to 98 s (6 steps) on 16 vCPUs, summing to 5.0 min.", "r²SCAN+rVV10 single point with band energies, 3 runs (18 atoms, 20 k-points): from 8 s (bands at 21 k-points) to 12 s (bands at 54 k-points) on 16 vCPUs (AMD EPYC), summing to 31 s.", "Together these used 89 vCPU-minutes."]}}